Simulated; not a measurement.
{"property": "capture of carriers at a defect's level", "host": "polar orthorhombic HfO₂", "formula": "HfO2", "space_group": "Pca2_1", "defect": "In on a site of Hf", "symbol": "In_Hf", "level": "(+1/0)", "series": ["Capture at the levels of In_Hf in polar orthorhombic HfO₂", "Capture at the (+1/0) level of In_Hf in polar orthorhombic HfO₂, alone and with a neighbouring defect", "Capture at the (+1/0) level of defects on a site of Hf in polar orthorhombic HfO₂", "Capture at the (+1/0) level of In on a cation's site, in several hosts"], "method": "Every value is calculated by DFT, and not measured, in our plane-wave PAW DFT code. Each is under its method's name: the screened hybrid HSE06; DD-r²SCAN, which is r²SCAN with a share of 1/ε∞ = 0.212 of unscreened exact exchange; the middle-range hybrid HISS; or plain r²SCAN, whose gap is too narrow. The cell has 144 sites, on r²SCAN's lattice, with one mean-value k-point and smooth cutoffs centred on 510 eV (HSE06 and HISS) and 540 eV (DD-r²SCAN and r²SCAN). Each charge's start came from a search of many sites, shapes and spins in r²SCAN and HSE06, on an earlier build. HSE06 relaxed those starts. To find two states that a downhill path joins, one charge's structure is then given the other charge and relaxed. Each method relaxed both states at those spins, and followed each along the line through the minima, with closed shells kept unpolarised. Lower electronic states were searched for at both minima's structures, and not at the other points. The points take a looser SCF tolerance than the default, which moved a test's energy by under 0.2 meV. Where the carrier leaves its orbital on the defect, the difference of the two curves is extended as a straight line. Levels have Kumagai and Oba's correction (Phys. Rev. B 89, 195205), and count from that method's own band edges. The ions beyond the cell are added, as a second vibration that a point charge displaces, to the relaxation energies, Huang–Rhys factors, light, barriers and cross-sections. Cross-sections follow Alkauskas, Yan and Van de Walle (Phys. Rev. B 90, 075202), on each method's anharmonic curves. All take HSE06's electron–phonon coupling with the bands within 26 meV of the edge, uncorrected for the cell's charge, and a point charge's Sommerfeld factor at HSE06's harmonic mean mass. That analysis is by our own code. There is no spin–orbit coupling, dispersion term, vibrational entropy or narrowing of the gap by vibrations.", "lab_check": {"result": "This kind missed most of the marks that were set before it was compared with measurements. Only its levels passed. The figures are HSE06's, mostly for Si, Ge and GaN, and no gate oxide or silicon nitride was checked.", "levels": "Passed in HSE06 and DD-r²SCAN, and missed in the other two. 55 of 57 were found, and missed by 0.13 eV on average (10% of the gap), and by up to 0.67. DD-r²SCAN's missed by 0.13, HISS's by 0.18 and r²SCAN's by 0.28. Differences within a host missed by 0.14 eV, which is 90% of their mean size, though those over 0.2 eV had the right sign in 93% of pairs. The only three in oxides (Ga₂O₃ and ZnO) were all about 0.4 eV too shallow (34 to 71% of their depth). HSE06's gaps of GaN and AlN are 8% too narrow, and the other hybrids' 5 to 16% too wide. Oxides' gaps may be further off.", "relaxation_energies": "Missed. 20 were too large by 0.17 eV on average (53% of the measured mean), as an offset and not a factor, and the other hybrids' were larger still. In GaN about 0.07 eV of that comes from how the measured ones are defined. Changes within a host were good to 28%, and those over 0.1 eV had the right sign in 96% of pairs. Ten phonon energies were 37% too low, largely as they leave out the ions beyond the cell.", "light": "Missed. All 16 energies were too low, by 0.45 eV on average (17%; DD-r²SCAN's missed by 12% and HISS's by 11%) and by up to 1.3 in ZnO, though changes over 0.2 eV within a host all had the right sign. Ten widths in GaN were within 11% on average, but their order was unreliable.", "cross_sections": "Missed badly. 30 of 44 got a value. The 16 that release under three times their relaxation energy were off by a median factor of 10, and by up to 10⁵. The other 14 were off by a median factor of about 6,000, and by up to 10¹⁰ or more, nearly all too low, as were all 7 at attractive centres.", "barriers": "Missed. The cross-sections' own had a value for only 11, which missed by 0.02 eV on average, or as much as their size. Of the 16 classical barriers on the curves, 8 were under 0.1 eV, and the rest were 0.12 to 2.3 eV. So a high barrier or a small cross-section here doesn't show that the real capture is slow."}, "known_error": "A random sample, of 69 levels of 25 defects, was repeated in HSE06 in a cell about twice as large, at one k-point. In gaps over 2 eV the levels moved by 0.3% of the gap on average, the relaxation energies by 1.5% of their mean and the barriers by 5% of theirs. In narrower gaps those were 1.3%, 7% and 27%, the last mostly in a few cases. Cross-sections typically moved under twofold, but at worst by over 10⁵ (in Ge). By the later, fuller set of those repeats, about one in nine distances between the minima, and one in seven Huang–Rhys factors, moved by 10% or more. Searching 26 crossings in all coordinates changed their barriers by about 20% of their mean, and lowered 5 by over 0.1 eV. In a small cell, VASP's HSE06 repeated 172 sums of the two relaxation energies to 0.3% of their mean in the wider gaps, and to 0.5% in the narrower. In one more it ended in another electronic state, and was 55% higher. A barrier that rests on an extended curve is rough. Searching 61 defects again, with three times the random moves, found a lower state at 7 of their 183 stable charges (4%).", "definitions": "Q is the mass-weighted distance along the straight line from the higher charge's minimum (x = 0) to the lower's (x = 1). A charge's relaxation energy is its energy at the other's structure above its own minimum. Its phonon energy is from the cell's curvature along Q about that minimum, and its Huang–Rhys factor counts the phonons in its relaxation. A barrier on the curves is the least classical energy at which the two states meet, with the carrier at its band's edge. Tunnelling or a crossing off the line can make a real activation energy far lower, and a repulsive centre's field adds to it. Marcus's is (released − λ)²/4λ, for the mean relaxation energy λ, where the two are within twofold. A capture is inverted if it releases more than the final charge's relaxation energy. Light's energies are vertical ones, between the level and that band's edge. They're given where they lie in the gap and both charges keep the carrier on the defect, and don't show that it glows. A width is at half height, for a Gaussian. It takes one vibration along the line for all those in the cell, and so is narrower than they would give wherever soft and stiff ones both take part. A cross-section is for direct capture by many phonons alone, into one final structure, and is the coefficient over √(3kT/m), with the density-of-states mass. It leaves out capture through excited or hydrogen-like states, other vibrations, Auger capture and light, so a real one can be far larger. The carrier is taken to be in its band, though many oxides trap holes by themselves. A host's atom between the sites, with an empty site beside it, has sometimes just swung aside by about 1 Å, with its bonds whole. A small v is a vacancy.", "notes_with_values_in_HSE06_unless_they_name_another_method": ["Some of these results are doubtful; see the notes after them."], "band_gap_eV": {"HSE06": 6.09, "DD-r²SCAN": 6.88, "HISS": 6.97, "r²SCAN": 4.94}, "level_above_valence_band_eV": {"HSE06": 0.47, "DD-r²SCAN": 0.92, "HISS": 1.0, "r²SCAN": -0.11}, "distance_between_the_minima_u½Å": {"HSE06": 3.18, "DD-r²SCAN": 3.35, "HISS": 3.47, "r²SCAN": 2.62}, "longest_move_of_an_atom_Å": {"HSE06": 0.15, "DD-r²SCAN": 0.16, "HISS": 0.17, "r²SCAN": 0.13}, "part_of_each_relaxation_energy_from_ions_beyond_the_cell_eV": 0.29, "states": [{"charge": 1, "net_spin_μB": 2, "structure_in_HSE06": "One In lies on a 7-fold site of Hf, with 7 O at 2.05 to 2.43 Å.", "relaxation_is_a_rough_one_from_an_extended_curve_in": "HSE06, DD-r²SCAN and r²SCAN", "relaxation_energy_eV": {"HSE06": 1.01, "DD-r²SCAN": 1.19, "HISS": 1.34, "r²SCAN": 0.57}, "phonon_energy_meV": {"HSE06": 26, "DD-r²SCAN": 27, "HISS": 27, "r²SCAN": 21}, "Huang_Rhys_factor": {"HSE06": 31.0, "DD-r²SCAN": 37.0, "HISS": 42.0, "r²SCAN": 17.0}}, {"charge": 0, "net_spin_μB": 1, "structure_in_HSE06": "One In lies on a 7-fold site of Hf, with 7 O at 2.06 to 2.47 Å.", "relaxation_energy_eV": {"HSE06": 1.31, "DD-r²SCAN": 1.38, "HISS": 1.46, "r²SCAN": 0.79}, "phonon_energy_meV": {"HSE06": 30, "DD-r²SCAN": 29, "HISS": 29, "r²SCAN": 29}, "Huang_Rhys_factor": {"HSE06": 38.0, "DD-r²SCAN": 41.0, "HISS": 43.0, "r²SCAN": 21.0}}], "electron_capture": {"reaction": "In_Hf(+1) + e⁻ → In_Hf(0)", "centre": "attractive", "energy_released_eV": {"HSE06": 5.61, "DD-r²SCAN": 5.95, "HISS": 5.97, "r²SCAN": 5.05}, "barrier_rests_on_an_extended_curve_in": "HSE06, DD-r²SCAN, HISS and r²SCAN", "barrier_on_the_curves_eV": {"HSE06": "over 2.5", "DD-r²SCAN": "over 2.5", "HISS": "over 2.5", "r²SCAN": "over 2.5"}, "Marcus's_barrier_eV": {"HSE06": "over 2.5", "DD-r²SCAN": "over 2.5", "HISS": "over 2.5", "r²SCAN": "over 2.5"}, "emitted_light_eV": {"HSE06": 4.3, "DD-r²SCAN": 4.57, "HISS": 4.51, "r²SCAN": 4.26}, "its_width_at_0_K_eV": {"HSE06": 0.55, "DD-r²SCAN": 0.55, "HISS": 0.56, "r²SCAN": 0.41}, "doubts_on_the_cross_section": "In HSE06 the capture releases over three times its relaxation energy, where one vibration gives far too little, and other routes usually take over. An attractive centre often captures much faster through its hydrogen-like states.", "direct_multiphonon_cross_section_at_300_K_cm²": {"HSE06": "under 1e-24", "DD-r²SCAN": "under 1e-24", "HISS": "under 1e-24", "r²SCAN": "under 1e-24"}, "in_HSE06": {"coupling_eV_per_u½Å": 0.0076, "coupling_taken_at": "In_Hf(+1)", "Sommerfeld_factor_at_300_K": 10.0}}, "hole_capture": {"reaction": "In_Hf(0) + h⁺ → In_Hf(+1)", "centre": "neutral", "energy_released_eV": {"HSE06": 0.47, "DD-r²SCAN": 0.92, "HISS": 1.0, "r²SCAN": -0.11}, "barrier_rests_on_an_extended_curve_in": "DD-r²SCAN and r²SCAN", "barrier_on_the_curves_eV": {"HSE06": 0.09, "DD-r²SCAN": 0.02, "HISS": 0.03}, "Marcus's_barrier_eV": {"HSE06": 0.1, "DD-r²SCAN": 0.03, "HISS": 0.03, "r²SCAN": 0.23}, "absorbed_light_that_frees_the_carrier_eV": {"HSE06": 1.78, "DD-r²SCAN": 2.3, "HISS": 2.46, "r²SCAN": 0.68}, "doubts_on_the_cross_section": "A value over 1.2e-14 cm² passes what s-wave scattering allows at 300 K, so it only shows that the capture is very fast.", "direct_multiphonon_cross_section_at_300_K_cm²": {"HSE06": 1.6e-15, "DD-r²SCAN": 2.2e-14, "HISS": 1.6e-14, "r²SCAN": 4.6e-18}, "its_range_among_the_hybrids_in_decades": 1.1, "in_HSE06": {"coupling_eV_per_u½Å": 0.032, "coupling_taken_at": "In_Hf(+1)", "Sommerfeld_factor_at_300_K": 1.0, "coefficient_at_300_K_cm³_per_s": 9.8e-09, "cross_section_cm²": {"150 K": 7.5e-16, "450 K": 2.3e-15}, "its_activation_energy_near_300_K_eV": 0.03}}, "agreement_between_methods": {"the_level_lies": {"in the gap's lower half": "HSE06, DD-r²SCAN and HISS", "outside the gap": "r²SCAN"}, "the_lower_barrier_on_the_curves_is": {"the hole's": "HSE06, DD-r²SCAN, HISS and r²SCAN"}, "the_electron's_capture_is": {"inverted": "HSE06, DD-r²SCAN, HISS and r²SCAN"}, "the_hole's_capture_is": {"not inverted": "HSE06, DD-r²SCAN, HISS and r²SCAN"}, "range_of_λ_among_the_hybrids_as_percent_of_its_mean": 19}, "atoms_in_HSE06": {"orbital_that_takes_the_carrier": "By Löwdin's projections at x = 0.5 and one k-point, which can make like atoms differ, it has 56% on O6 (mostly p), 18% on O9 (mostly p) and 6% on O8 (mostly p), and 6% on the half of the atoms that is furthest from the defect.", "bonds_and_near_distances_that_change_most_Å_from_+1_to_0": ["O6–O9 2.41 → 2.68", "Hf3–O9 2.257 → 2.114", "O6–In1 2.323 → 2.186", "Hf2–O6 2.124 → 2.009", "O10–Hf2 2.127 → 2.231", "Hf1–O6 2.184 → 2.091", "O5–In1 2.284 → 2.361"], "columns": "atom | place at x = 0, in Å from the defect's middle | move to x = 1, in Å | moments at x = 0 and 1, in μB | Bader charges likewise", "nearest_atoms": ["In1 | 0.00 0.00 0.00 | 0.00 -0.04 0.09 | 0.02 0.01 | 2.04 2.04", "O1 | -0.76 -1.77 -0.70 | -0.02 0.00 0.00 | 0.03 0.03 | -1.33 -1.34", "O2 | -1.37 0.94 1.31 | -0.04 0.02 0.00 | 0.01 0.00 | -1.37 -1.37", "O3 | 1.14 1.31 -1.28 | -0.01 -0.03 0.02 | 0.01 0.01 | -1.38 -1.38", "O4 | 1.29 1.30 1.32 | 0.01 0.05 0.01 | 0.01 0.00 | -1.37 -1.38", "O5 | -1.60 1.01 -1.28 | -0.01 0.00 0.01 | 0.00 0.00 | -1.37 -1.37", "O6 | 0.71 -1.17 1.88 | -0.10 0.09 0.04 | 0.68 0.00 | -0.92 -1.36", "O7 | 2.01 -1.12 -0.78 | 0.05 0.01 0.02 | 0.52 0.51 | -1.02 -1.04", "O8 | -1.96 -1.72 1.83 | -0.09 -0.02 0.01 | 0.04 0.00 | -1.36 -1.38", "Hf1 | 2.38 0.04 2.61 | -0.06 -0.10 -0.05 | 0.00 0.00 | 2.78 2.78", "Hf2 | -0.35 -2.86 2.60 | 0.04 0.12 -0.02 | 0.00 0.00 | 2.78 2.78", "O9 | 3.06 -1.73 1.84 | 0.14 -0.03 0.01 | 0.20 0.00 | -1.27 -1.38", "O10 | -1.55 -4.11 3.83 | 0.00 0.02 0.00 | 0.00 0.00 | -1.39 -1.40", "Hf3 | 4.94 -2.73 2.58 | 0.01 0.02 -0.01 | 0.01 0.00 | 2.78 2.78"]}, "curves_in_HSE06": {"columns": "x | Q in u½Å | the cell's energy in eV above its own minimum, of In_Hf(+1) | of In_Hf(0). Brackets mark a point that the curve leaves out, as one charge's electrons are changing their state there or before it, and a dash one that wasn't obtained.", "points": ["-1.71 | -5.42 | 2.595 | –", "-1.26 | -4.00 | 1.404 | –", "-0.83 | -2.65 | 0.606 | –", "-0.42 | -1.32 | 0.149 | (1.330)", "0.00 | 0.00 | 0.000 | 1.017", "0.25 | 0.79 | 0.051 | 0.578", "0.50 | 1.59 | 0.197 | 0.259", "0.75 | 2.38 | 0.415 | 0.065", "1.00 | 3.18 | (0.561) | 0.000", "1.37 | 4.34 | (0.695) | 0.144", "1.75 | 5.54 | (1.130) | 0.607", "2.12 | 6.75 | (1.900) | 1.408", "2.52 | 7.99 | (3.068) | 2.610"]}, "host_crystal": {"primitive_cell_Å": ["0.0000 5.0301 0.0000", "0.0000 0.0000 5.0588", "5.2461 0.0000 0.0000"], "supercell_matrix": [[-2, 1, -1], [1, -2, -1], [-1, -2, 1]], "nearest_image_Å": 12.4, "means_over_directions_in_r²SCAN": {"optical_permittivity": 4.71, "static_permittivity": 21.6, "mean_longitudinal_optical_phonon_meV": 81}, "masses_of_one_band_and_valley_in_HSE06": {"electron": {"density_of_states": 1.9, "harmonic_mean": 1.8}, "hole": {"density_of_states": 3.5, "harmonic_mean": 1.9}}}, "notes_on_the_results": {"notes_with_values_in_HSE06_unless_they_name_another_method": ["The search for starts, in HSE06 or r²SCAN, met a state well under its own lowest In_Hf(+1), at this charge or another, in which the host had rearranged further or another defect had formed. That state wasn't taken as a start.", "The search for starts, in HSE06 or r²SCAN, met a state well under its own lowest In_Hf(0), at this charge or another, in which the host had rearranged further or another defect had formed. That state wasn't taken as a start.", "In r²SCAN the level lies outside the gap, so one of the two charges would give up its carrier to a band.", "With no defect, this host traps two holes in HSE06 as an O–O bond, and this level is little deeper than that, if at all. "]}, "run_times": ["HSE06 relaxation and search for lower electronic states in our DFT code, 3 runs (144 atoms): 38 to 62 s each on one H100.", "HSE06 in our DFT code: both charges' relaxations, the points of both curves, and the searches for lower electronic states (144 atoms): 309 s on one H100.", "HSE06 relaxation of the perfect supercell, and band edges in the primitive cell, in our DFT code (144 atoms): 20 s on one H200.", "HSE06 electron–phonon couplings with the band edges in our DFT code (144 atoms): 143 s on one H100.", "DD-r²SCAN in our DFT code: both charges' relaxations, the points of both curves, and the searches for lower electronic states (144 atoms): 498 s on one H100.", "DD-r²SCAN relaxation of the perfect supercell, and band edges in the primitive cell, in our DFT code (144 atoms): 23 s on one H200.", "HISS in our DFT code: both charges' relaxations, the points of both curves, and the searches for lower electronic states (144 atoms): 518 s on one H100.", "HISS relaxation of the perfect supercell, and band edges in the primitive cell, in our DFT code (144 atoms): 46 s on one H200.", "r²SCAN in our DFT code: both charges' relaxations, the points of both curves, and the searches for lower electronic states (144 atoms): 1,702 s on 32 vCPUs (AMD EPYC 9755).", "r²SCAN relaxation of the perfect supercell, and band edges in the primitive cell, in our DFT code (144 atoms): 34 s on 32 vCPUs (AMD EPYC)."]}